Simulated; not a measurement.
{"formula": "RbAlCrF6", "space_group": "Imma", "property": "relaxed structure and formation energy", "method": {"name": "r²SCAN+U (U = 1 eV on Cr)", "program": "dft", "known_error": "On oxides and halides with a U in our tests, it missed measured formation enthalpies by 0.03 eV per atom and volumes by 1% on average. Its competing phases and elements may have used any of our builds. Put on one zero, their energies agreed within 0.13 meV per atom in nine of ten, but about one magnetic run in fifty ended in another state."}, "notes": ["A learned potential took the relaxation's first steps, and DFT finished it. No distortion of lower symmetry was looked for, except any that an order of spins or orbitals brings, so the crystal may be unstable against one.", "The hull is built from a list of measured and predicted phases of these elements, in the same method. Most of those were relaxed by a learned potential and then loosely by DFT, which in a few left the potential's cell as it was.", "The energies of the metals with a U, and of O₂, F₂ and Cl₂, each have a shift that is fitted to measured formation enthalpies.", "In our tests on fluorides of Cr and Co, the method favoured the metal's higher valence by about 0.2 eV per metal atom, which bears on the energy above the hull.", "A label such as F1 counts that element's sites, in the structure's order.", "The formation energy is relative to bcc Rb, fcc Al, Cr's fitted energy and F₂'s fitted energy.", "Our list of phases has no other structure of this formula, so none was compared.", "In our tests on five chlorides and bromides, the gap in r²SCAN with a U was up to 1.5 eV too narrow. We have tested no fluoride, whose gap may be several eV too narrow.", "r²SCAN+U can choose the wrong magnetic order, or give one to a crystal that really has none."], "caution": "Some of these results are doubtful; see the notes after them.", "structure": {"cell": {"a": 7.098, "b": 7.209, "c": 10.043}, "sites": [["Rb", "4e", 0, 0.25, 0.6488], ["Al", "4a", 0, 0, 0], ["Cr", "4c", 0.25, 0.25, 0.25], ["F", "4e", 0, 0.25, 0.3357], ["F", "4e", 0, 0.25, 0.9869], ["F", "16j", 0.1785, 0.0103, 0.1264]], "relaxed_in": "r²SCAN+U (U = 1 eV on Cr)", "before_relaxation": {"source": "a calculated one from the Alexandria database", "space_group": "Imma", "cell": {"a": 7.238, "b": 7.303, "c": 10.266}, "sites": [["Rb", "4e", 0, 0.25, 0.642], ["Al", "4a", 0, 0, 0], ["Cr", "4c", 0.25, 0.25, 0.25], ["F", "4e", 0, 0.25, 0.3363], ["F", "4e", 0, 0.25, 0.983], ["F", "16j", 0.1777, 0.0137, 0.1248]]}}, "values": {"formation_energy_eV_per_atom": -3.343, "energy_above_hull_meV_per_atom": 10, "band_gap_eV": 1.79, "gap_is_direct": true, "least_direct_gap_eV": 1.79, "density_g_per_cm3": 3.6, "volume_Å3_per_atom": 14.28, "magnetic_order": "ferromagnetic", "kind_of_order_is_decided_in_this_method": false, "net_moment_μB_per_formula_unit": 4.0, "dimensions_of_bonding": 3, "is_polar": false, "nearest_neighbours_Å": {"Al–F": 1.79, "Cr–F": 1.97, "Rb–F": 2.96}, "neighbours": {"Rb": "9 F (4 at 2.96, 1 at 3.14 and 4 at 3.20 Å) [1 more F at 3.40 Å]", "Al": "6 F (4 at 1.79 and 2 at 1.81 Å) [AlF₆ octahedron]", "Cr": "6 F (2 at 1.97 and 4 at 2.19 Å) [CrF₆ octahedron, uneven bonds, angles 76 to 104°]", "F1": "2 Cr at 1.97 Å (128° apart) and 1 Rb at 3.14 Å", "F2": "2 Al at 1.81 Å (172° apart)", "F3": "1 Al at 1.79 Å, 1 Cr at 2.19 Å (Al–F–Cr 127°) and 2 Rb at 2.96 and 3.20 Å"}, "shortest_distances_of_other_pairs_Å": {"Cr–Cr": 3.55, "Al–Cr": 3.56, "Al–Al": 3.6, "Rb–Al": 3.96}, "lowest_mixture_of_other_formulas": [{"formula": "RbAlF4", "space_group": "Pmmn", "share_of_atoms": 0.4, "formation_energy_eV_per_atom": -3.668, "structure_is_from": "the Materials Project"}, {"formula": "RbCr2F6", "space_group": "Pnma", "share_of_atoms": 0.4, "formation_energy_eV_per_atom": -2.988, "structure_is_by_analogy": true}, {"formula": "AlF3", "space_group": "R-3c", "share_of_atoms": 0.178, "formation_energy_eV_per_atom": -3.886, "structure_is_from": "the Materials Project"}, {"formula": "Cr", "share_of_atoms": 0.022}], "energy_above_that_mixture_meV_per_atom": 10}, "notes_on_the_results": {"notes": ["Through its 6 F, Al shares corners with 2 Al (Al–F–Al 172°) and 4 Cr. Through its 6 F, Cr shares corners with 4 Al and 2 Cr (Cr–F–Cr 128°). That count leaves out Rb.", "The lowest calculated mixture of competing phases rests on the fitted energy of Cr, with which that metal's compounds are usually off by 0.1 eV for each of its atoms, and seldom by over 0.3. Alloys and other metal-rich compounds of Cr are left out in r²SCAN+U, and one of them might lower the mixture.", "The magnetic order is undecided, since the lowest states are too close to rank with confidence.", "The gap depends on the order: in r²SCAN+U and on the same k-points, another state, with opposed spins and no net moment, has a gap that is 0.05 eV wider.", "Occupations of the d shells' natural orbitals, out of 1 for each spin, with U = 1 eV on Cr: Cr, majority 0.99 × 3, 0.98, 0.16 and minority 0.12, 0.07, 0.04 × 2, 0.02.", "The electrons with a U may settle in several states, and this is the lowest that a search found in this cell.", "The band gap is direct, at Γ. Both edges of the gap belong to the majority spin."]}, "run_times": {"relaxation_and_ground_state": ["The learned potential PET-OMat, first guess at the structure, which DFT may not use (18 atoms): 8 s on 4 vCPUs (AMD EPYC).", "r²SCAN+U single point, 8 runs (18 atoms, spin-polarised): from 16 s (3×3×3 k-mesh, light settings) to 33 s (4×4×4 k-mesh, light settings) on 4 vCPUs (Intel Xeon), summing to 3.2 min.", "r²SCAN+U single point, 12 runs (spin-polarised): from 12 s (36 atoms, 32 k-points, light settings) to 93 s (72 atoms, 64 k-points) on 16 vCPUs, summing to 6.2 min.", "r²SCAN+U search for the lowest filling of the orbitals, 2 runs (18 atoms, 2×2×2 k-mesh, spin-polarised, light settings): 12 to 22 s each on 4 vCPUs (Intel Xeon).", "r²SCAN+U relaxation (18 atoms, 48 k-points, spin-polarised, 7 steps): 15 s on 16 vCPUs (Intel Xeon).", "r²SCAN+U single point with band energies, 2 runs (18 atoms, 256 k-points, spin-polarised): 19 s (bands at 54 k-points) and 22 s (bands at 4 k-points) on 16 vCPUs (Intel Xeon).", "Together these used 2.2 vCPU-hours."]}}